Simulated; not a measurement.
{"film": "amorphous In₂O₃", "defect": "one added F", "series": "Added F atoms in amorphous In₂O₃, from site to site", "method": "Plane-wave PAW DFT in our DFT code, at the one k-point (¼, ¼, ¼) and at the film's own fixed lattice. r²SCAN found the structures, with the middle of a smooth cutoff at 330 eV in the searches and then at 540 eV. HSE06, DD-PBE0 and HISS are single points at those structures, at 510 eV. DD-PBE0 has 1/ε∞ = 0.243 of exact exchange, by the film's calculated ε∞, and HISS is a double range-separated hybrid. An even number of electrons was relaxed without spin, and then tested for a lower magnetic state in r²SCAN, but not in the hybrids. \"HSE06, relaxed\" is no single point, but has each structure converged again in HSE06. At each charge DFT relaxed starting structures about the site. Where a first round of those gave a form of the wanted sort, with an even number of electrons, a learned potential proposed more. The lowest form of that sort was taken, which needn't be the lowest in the cell. Where hops were searched, it then settled, step by step, into any lower minimum that it reaches with its charge kept, either over less than 0.2 eV or, if that minimum is no hop away, by a way no higher than its lowest hop. The film wasn't annealed about it. Only the ion F⁻ was searched, between the film's atoms or in the place of an O that it pushes out. The first starts lay within about 3.5 Å of the chosen O, and were followed wherever they relaxed to. A formation energy has the Fermi level at the same method's conduction edge, counts F from ½F₂ at rest, and has Kumagai and Oba's correction for a charge's images. The edges are from a 2×2×2 mesh through Γ. Electrons that spread over more than a quarter of the atoms are the band's, and give no value. Atoms' charges and spins, lengths and harmonic wavenumbers are r²SCAN's, the last with all but the defect's own atoms held. A free energy adds the ideal gases, those atoms' modes and an O₂'s spin states, less the chosen O's three modes for each O of the film that those atoms include or replace, and no other change in the film's vibrations or edges. To see whether the glass itself had relaxed, each of r²SCAN's forms was undone and relaxed, which can miss a gain. A form one hop away wasn't, and may include one. It's the end of a hop that was recorded, and others may end lower. In, Ga and Zn count as bonded to O, F or N within 2.65, 2.35 and 2.5 Å, and to Cl within 0.35 more. Two anions are bonded within 2.1 Å, or 2.3 with Cl. A metal's count of O leaves out an added O₂. Its bond to O is broken or made if it passes that length by 0.15 Å on both sides. Coordinates are in Å from the middle of the defect's anions, or from the O that has most of a lone hole, as are a form's distances to the chosen site and to other forms. The film's change leaves out any atom that is added or taken out, with its bonds.", "film's_making": "The film is modelled by 7 cubic, periodic and stoichiometric cells of 180 atoms, with no surface and no hydrogen of their own. A learned potential cooled each from a melt, at 30 K/ps from 1,900 to 700 K, at no pressure. Most compositions were cooled more slowly, but those like this one then tend to crystallise. 5 more of this film's cells were dropped for beginning to crystallise. r²SCAN relaxed the cells to zero pressure, though a cube keeps a shear stress of about 1 GPa, and aged them: it put a vacancy (neutral, and +2) or a proton at each O, or a hydride beside each metal atom, relaxed, undid that and relaxed again, and kept any form that was over 0.04 eV lower with no O–O or metal–metal bond. A wider search can still find lower ones. A sputtered or ALD film isn't made so, and its structure may differ.", "known_errors": "At 30 sites of ten such defects in three compositions, r²SCAN's search was repeated with up to twice the starts and other random shakes. Of their 55 forms, 51 kept their energy within 0.05 eV. The other four differed by 0.3 to 0.5 eV (20 to 35% of r²SCAN's mean gap), two each way, so a search can miss a lower form. In cells four times as large, relaxed again in r²SCAN at the lower cutoff and with no new search, 55 formation energies moved by 0.13 eV, and 39 levels by 0.12 (root mean squares; both about 9% of that gap). Those of charged added O, of two holes and of two trapped electrons moved by up to 0.5. At the same structures, 16 r²SCAN levels differed in VASP by 0.04 eV, and 47 formation energies by 0.08 (root mean squares; 3 and 6% of that gap).", "lab_check": "No energy or level of this defect in an amorphous film was compared with a measurement, so those and their trends with composition are unchecked. In crystals, the enthalpies of making ZnF₂ and GaF₃ from their metals' oxides and F₂, with O₂ given off, were compared with measured ones, at 298 K and with r²SCAN's harmonic modes. HSE06's were 2.5% off (0.05 eV for each F; a root mean square), within our bar of 0.2 eV, r²SCAN's and DD-PBE0's 3%, and HISS's 6%. HSE06's gap of amorphous InGaZnO₄ is 21% under measured ones, and DD-PBE0's and HISS's are 8 to 9% over.", "cell": {"atoms": "In72 O108", "side_Å": 13.43, "film's_density_g/cm³": 6.77}, "site": "cell 5, site 174, an O that was chosen at random, apart from its cell's others", "cell's_gap_eV": {"r²SCAN": 1.09, "HSE06": 1.99, "DD-PBE0": 2.61, "HISS": 2.88, "HSE06, relaxed": 2.06}, "calculated_static_permittivity_in_the_correction": 15.9, "charges": [{"charge": "−1", "starting_structures": "45", "it_is": "a fluoride ion", "its_anions": [{"atom": "F", "its_metals_(and_how_many_O_each_has)": "In at 2.21 Å (6 O), In at 2.22 Å (5 O), In at 2.44 Å (5 O)", "Bader_charge_e": -0.8}], "from_the_chosen_site_Å": 4.89, "film's_change": {"furthest_move": "O by 0.42 Å", "bonds_broken": "1 In–O"}, "atoms_within_3.5_Å_xyz": "F 0.00 0.00 0.00; In -1.65 0.58 1.36; In 1.16 -1.42 1.25; In 0.30 2.39 -0.41; O -1.59 1.70 -1.04; O -0.85 -1.46 2.12; O 2.56 -1.01 -0.30; O -0.12 2.12 1.78; O 2.24 1.95 0.17; O 0.60 -3.00 -0.20; In -0.67 -2.63 -1.75; O -1.77 -1.15 -2.49; O 1.62 -0.23 2.86; In -1.55 0.86 -3.00", "its_own_atoms'_wavenumbers_cm⁻¹": [363, 290, 186], "formation_energy_eV": {"r²SCAN": -2.93, "HSE06": -2.87, "DD-PBE0": -3.15, "HISS": -3.63, "HSE06, relaxed": -2.9}, "of_which_the_images'_correction_in_r²SCAN_eV": 0.07, "to_add_for_a_free_energy_eV": {"against": "1 bar of F₂", "100 °C": 0.32, "250 °C": 0.44}}], "repeats": [{"method": "r²SCAN in VASP 6.6.1, with its usual PAW potentials (In_d, Ga_d, Zn, O and F), at 600 eV and at the same k-point and structures. Where a filled level lies within 0.5 eV of the conduction edge, the lower of a singlet and a triplet is taken. A charged cell's PBEsol start warns of BRMIX, as it begins from neutral atoms. The gases, the alignment, the gap and the edge are VASP's own, the last two from a run at Γ alone.", "cell's_gap_eV": 1.08, "formation_energy_by_charge_eV": {"−1": -2.91}}], "notes": ["At charge −1, this is the form into which it settled while its hops were searched, 0.30 eV under the first search's lowest in r²SCAN."], "note_on_the_runs": "A run of rough relaxations has up to four, with the time of all and the steps of the longest.", "run_times": ["rough r²SCAN relaxations of a search, in our DFT code, 14 runs (180 to 181 atoms): 85 to 1,875 s each on 4 vCPUs (AMD EPYC, Intel Xeon).", "relaxations with a learned potential, and not DFT (181 atoms): 5 s on one shared H100.", "r²SCAN relaxation and single point, in our DFT code, 2 runs (181 atoms): 185 to 257 s each on 8 vCPUs (AMD EPYC).", "single points in HSE06, DD-PBE0, HISS, with the search for lower states, in our DFT code (181 atoms): 50 s on one H100.", "HSE06 relaxation and single point, in our DFT code (181 atoms): 26 s on one H100.", "r²SCAN force constants by finite differences, in our DFT code, 3 runs (180 to 181 atoms): 247 to 316 s each on 8 vCPUs (AMD EPYC).", "the molecule F₂ in each method, with its modes, in our DFT code (2 atoms): 136 s on 8 vCPUs (AMD EPYC).", "single points in HSE06, DD-PBE0, HISS, with the search for lower states, in our DFT code (181 atoms): 1,258 s on 16 vCPUs (Intel Xeon).", "HSE06 relaxation and single point, in our DFT code (181 atoms): 679 s on 16 vCPUs (Intel Xeon).", "rough r²SCAN relaxations of a search, in our DFT code (180 atoms): 38 s on 8 vCPUs (AMD EPYC).", "r²SCAN relaxation and single point, in our DFT code (180 atoms): 15 s on one H200.", "single points in HSE06, DD-PBE0, HISS, with the search for lower states, in our DFT code (180 atoms): 36 s on one H200.", "HSE06 relaxation and single point, in our DFT code (180 atoms): 24 s on one H200.", "single points in r²SCAN, HSE06, DD-PBE0, HISS, with the search for lower states, in our DFT code (180 atoms): 147 s on one H200.", "single points in HSE06, with the search for lower states, in our DFT code (180 atoms): 46 s on one H200."]}